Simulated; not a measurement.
{"reaction": "[Cu(C₂H₄NO₂)(H₂O)₄]⁺ + C₂H₄NO₂⁻ ⇌ [Cu(C₂H₄NO₂)₂(H₂O)₂] + 2 H₂O", "what": "Binding of C₂H₄NO₂⁻, to give Cu(II) with 2 × glycinate, at a net charge of 0", "ligand": {"name": "glycinate", "as_a_neutral_molecule": "C₂H₅NO₂", "SMILES_without_its_movable_protons,_and_with_its_donors_numbered": "[NH2:1]CC([O-:2])=[O:3]"}, "about": "An equilibrium in water at 25 °C and infinite dilution, of the sort that decides what wet etches, cleans and polishes dissolve and keep in solution. A complex here has one central atom, and is given in its lowest form found, with whatever number of bound waters that has. Ions and ligands are crossed to fill series, so many of these species would really precipitate, polymerise or react further, or form too slowly to be seen, and none of that is considered.", "series": ["Binding of C₂H₄NO₂⁻, to give M(II) with 2 × glycinate, at a net charge of 0", "Binding of L, with a charge of −1, to give Cu(II) with 2 × L, at a net charge of 0", "Binding of C₂H₄NO₂⁻, to give Cu(II) with n × glycinate, at a net charge of +2 − n"], "method": {"solvent": "There are two models of the water, both inside a continuum. The fuller one gives each solute 12 explicit outer waters, beyond any that are bound to its centre. The other has no outer waters. The continuum has no hydrogen bonds, and hydrates small or highly charged ions too weakly, so without outer waters a reaction that neutralises charge is often too favourable by many powers of ten.", "structures": "The learned potential OrbMol-v2, with a cheap continuum and corrections from DFT, searched the number of bound waters, the donors, the protons' places, the shape and the conformation. The lowest forms were then relaxed in B3LYP-D4 by PySCF, in C-PCM water with SMD's radii, with def2-SVP on H to F, def2-TZVP on heavier atoms (less the main groups' f functions), and diffuse functions on N, chalcogens and halogens. They were ranked by their free energy in ωB97M-V, the main method, less 8 kJ/mol for each bound water, which is our estimate of its gain from outer waters. The lowest was given outer waters, as were any close second and any likely form with one or two more bound waters, which may last only among outer ones. The lowest of those was then taken, by that method and the potential's vibrations, or by DFT's own where those were in doubt. It's used in every method. The model with no outer waters uses the form from which that cluster was begun, which needn't be its own lowest. Except under its clusters, a species is described below as it is with no outer waters.", "outer_waters": "The learned potential searched about 250 arrangements of the outer waters on that form, and B3LYP-D4 relaxed the whole of the likeliest cluster in which the solute keeps its protons and ligands. Its vibrations are from one-sided differences of DFT's forces, less the potential's estimate of their anharmonic error. A solute X has the chemical potential of X(H₂O)₁₂, less that of (H₂O)₁₂ at a twelfth of the liquid's concentration. One minimum so stands for the liquid's many arrangements. Bound waters may come off as it relaxes, which leaves more than 12 outer ones, and those further ones are subtracted at water's own chemical potential. The solute's conformation isn't searched again among the waters, so it may keep an inner hydrogen bond that they would really open. A free ligand, or an ion with only water's ligands, usually has the mean of two or three independent searches. Any CCSD(T) value with outer waters is ωB97M-V's, plus what CCSD(T) changes in the reaction without them, in which each proton is for this counted as H₃O⁺ less H₂O. There is none if a species has another form among the waters.", "free_energies": "All methods share the terms for nuclear motion: a rigid rotor with B3LYP-D4's unscaled harmonic vibrations, from differences of its forces, with Grimme's free-rotor entropy for modes under about 100 cm⁻¹. Small imaginary wavenumbers, which waters' nearly free turns often give, count as real. The terms include the spin's multiplicity and the symmetry number, which for a complex and its clusters is that of its donors on the nearest ideal polyhedron, halved if it's chiral and its ligand isn't. A linear complex has the whole molecule's, if that is larger. Other forms, conformers and orbital degeneracy aren't counted. Solutes are at 1 mol/L, and water is the pure liquid.", "energies": "Final energies are single points by PySCF, in the def2-TZVPD basis with density fitting, in SMD's continuum of water at 25 °C, with SMD18's radii for Br and I and at least 2 Å for each metal. Elements past Kr have def2's scalar-relativistic core potentials, and there is no other relativity, no spin–orbit coupling and no counterpoise correction. The second continuum is C-PCM, with 1.2 times the van der Waals radii (1.32 Å for H, and at least 2.4 Å for metals) and no surface tensions. The values in a vacuum are on the same structures. There most ions with two or more negative charges don't bind their last electrons, which only the basis holds in. Open shells are unrestricted. Several fillings of the centre's open shell were tried where its levels lie close.", "water": "With outer waters, a water molecule's chemical potential is the step from (H₂O)₁₂ to (H₂O)₁₃, by the means of about 16 searches of each. Without them, it's that of one molecule in the continuum, at 55.34 mol/L.", "properties": "Charges, spins and Wiberg's bond orders are of ωB97M-V's orbitals in SMD, in intrinsic atomic orbitals that are built on the free atoms' Hartree–Fock orbitals. The frontier levels are that calculation's too, where the lowest empty one is often a diffuse state, and the dipole is about the centre of mass.", "tests": "Of 464 species that were searched again with twice the starts, 13 came out over 14 kJ/mol lower with outer waters, which is 2.5 powers of ten in a constant, and 13 as much higher. The largest fall was 25 kJ/mol. Of 925 searches of outer waters on ions that had several, 1 ended over 25 kJ/mol above their middle one, or the lower of two. Such a stray is left out, but wouldn't be noticed in a complex with a ligand, which nearly always has only one. In 189 reactions with no outer waters, ωB97M-V/def2-QZVPPD was 2.9 kJ/mol from the main method on average (4.2% of their free energies' mean size). In 189 reactions with no outer waters, ωB97M-V by Psi4 was 0.9 kJ/mol from the main method on average (1.3% of their free energies' mean size).", "runs": "The runs below include those on rival forms, whose warnings needn't apply to the forms that are used."}, "results": [{"model": "with 12 outer waters", "equation": "[Cu(C₂H₄NO₂)(H₂O)₄]⁺ + C₂H₄NO₂⁻ ⇌ [Cu(C₂H₄NO₂)₂(H₂O)₂] + 2 H₂O", "known_error": "Against 553 binding constants that were measured, or follow from measured constants, ωB97M-V's values with 12 outer waters were 2.5 powers of ten off on average (50% of their mean size), with a mean error of +1.8. The other methods' average misses were: PBE0-D3(BJ) 3.3, r²SCAN-D4 2.9, CCSD(T) 2.5 (on 131). Between like-charged cases that differ only in the ion or the ligand, the 2741 changes were off by 67% of their measured mean size, and 92% of the 1754 of a power of ten or more had the right sign. Within one oxidation state, the 2708 changes were off by 67% of their measured mean size, and 92% of the 1736 of a power of ten or more had the right sign. The check of ωB97M-V, whose marks were 2 powers of ten, 50% and 85%, was missed. For the 172 with a ligand that we class, like this one, as binding by two donors, the mean error was +2.3, with a standard deviation of 1.8. For the 47 with this case's charges, the mean error was +0.0, with a standard deviation of 2.1. For the 59 with this ion, the mean error was +2.8, with a standard deviation of 2.0. For the 20 with this ligand, the mean error was +0.5, with a standard deviation of 1.9.", "scatter": "Independent searches of one solute's outer waters scatter by about 6 kJ/mol, which here is a standard deviation of about 1.5 in the value.", "log₁₀ K of binding": {"ωB97M-V": 9.2, "PBE0-D3(BJ)": 9.7, "r²SCAN-D4": 8.4}, "agreement": "The 3 methods agree in sign, and span 1.3, or 14% of ωB97M-V's value. They share the structures and the model of the water, whose errors aren't in that spread."}, {"model": "with no outer waters", "equation": "[Cu(C₂H₄NO₂)(H₂O)₄]⁺ + C₂H₄NO₂⁻ ⇌ [Cu(C₂H₄NO₂)₂(H₂O)] + 3 H₂O", "known_error": "Against 553 binding constants that were measured, or follow from measured constants, ωB97M-V's values with no outer waters were 9.3 powers of ten off on average (185% of their mean size), with a mean error of +9.3. The other methods' average misses were: PBE0-D3(BJ) 10.0, r²SCAN-D4 10.1, LC-ωPBE-D3(BJ) 10.4, CCSD(T) 9.1 (on 188). Between like-charged cases that differ only in the ion or the ligand, the 2741 changes were off by 121% of their measured mean size, and 93% of the 1754 of a power of ten or more had the right sign. Within one oxidation state, the 2708 changes were off by 120% of their measured mean size, and 93% of the 1736 of a power of ten or more had the right sign. The check of ωB97M-V, whose marks were 2 powers of ten, 50% and 85%, was missed. For the 172 with a ligand that we class, like this one, as binding by two donors, the mean error was +9.8, with a standard deviation of 4.6. For the 47 with this case's charges, the mean error was +7.4, with a standard deviation of 4.2. For the 59 with this ion, the mean error was +9.6, with a standard deviation of 5.4. For the 20 with this ligand, the mean error was +7.0, with a standard deviation of 3.0.", "log₁₀ K of binding": {"ωB97M-V": 16.0, "PBE0-D3(BJ)": 17.3, "r²SCAN-D4": 16.9, "LC-ωPBE-D3(BJ)": 18.8}, "agreement": "The 4 methods agree in sign, and span 2.8, or 18% of ωB97M-V's value. They share the structures and the model of the water, whose errors aren't in that spread.", "in_another_continuum": {"ωB97M-V in C-PCM": 19.5}}], "free_energy's_parts_kJ_per_mol": {"ωB97M-V energy in a vacuum": -515.9, "ωB97M-V SMD solvation": 451.2, "B3LYP-D4 nuclear motion, with spin and symmetry": -26.8, "total with no outer waters": -91.5, "ωB97M-V change to the model with outer waters": 38.8, "total with 12 outer waters": -52.7}, "species": [{"species": "[Cu(C₂H₄NO₂)(H₂O)₄]⁺", "spin": "doublet", "spins_tried": ["doublet"], "ωB97M-V_⟨S²⟩": 0.752, "coordination_number": 6, "shape": "octahedral", "opposite_each_other": ["H₂O and H₂O", "H₂O and amine N of C₂H₄NO₂", "H₂O and carboxyl O of C₂H₄NO₂"], "bonds_to_the_centre": [{"donor": "carboxyl O of C₂H₄NO₂", "B3LYP-D4_lengths_Å": [1.968], "ωB97M-V_bond_orders": [0.24]}, {"donor": "amine N of C₂H₄NO₂", "B3LYP-D4_lengths_Å": [2.008], "ωB97M-V_bond_orders": [0.26]}, {"donor": "H₂O", "B3LYP-D4_lengths_Å": [2.043, 2.062, 2.41, 2.416], "ωB97M-V_bond_orders": [0.16, 0.15, 0.06, 0.06]}], "ωB97M-V_charges_e": {"Cu": 1.4, "C₂H₄NO₂": -0.66, "H₂O, on average": 0.06}, "ωB97M-V_spin_on_the_centre": 0.74, "most_positive_proton": {"on": "O", "ωB97M-V_charge_e": 0.438, "B3LYP-D4_bond_length_Å": 0.972}, "ωB97M-V_levels_eV": {"highest filled": -10.01, "lowest empty": -0.47}, "ωB97M-V_dipole_D": 18.28, "ωB97M-V_SMD_solvation_energy_kJ_per_mol": -408.2, "B3LYP-D4_zero_point_energy_kJ_per_mol": 437.8, "symmetry_number": 1, "searched": {"relaxations by the learned potential": 528, "constitutions ranked by DFT": 91, "forms that DFT began to relax": 10}, "other_forms": [{"form": "[Cu(C₂H₄NO₂)(H₂O)₃]⁺", "spin": "doublet", "shape": "square pyramidal", "donors": {"amine N of C₂H₄NO₂": 1, "carboxyl O of C₂H₄NO₂": 1, "H₂O": 3}, "free_energy_above_it_with_no_outer_waters_kJ_per_mol": {"ωB97M-V": -1.6, "PBE0-D3(BJ)": -4.4, "r²SCAN-D4": -2.5, "LC-ωPBE-D3(BJ)": -6.6}}, {"form": "[Cu(C₂H₄NO₂)(H₂O)₂]⁺", "spin": "doublet", "shape": "square planar", "donors": {"amine N of C₂H₄NO₂": 1, "carboxyl O of C₂H₄NO₂": 1, "H₂O": 2}, "free_energy_above_it_with_no_outer_waters_kJ_per_mol": {"ωB97M-V": 5.5, "PBE0-D3(BJ)": 0.1, "r²SCAN-D4": 4.9, "LC-ωPBE-D3(BJ)": -3.8}}], "forms_compared_with_outer_waters": {"about": "Each is from its own search, and as DFT left it. Their free energies are by ωB97M-V and the learned potential's vibrations, and are unsure by about 10 kJ/mol. ", "forms": [{"form": "[Cu(C₂H₄NO₂)(H₂O)₄]⁺", "spin": "doublet", "shape": "octahedral", "donors": {"amine N of C₂H₄NO₂": 1, "carboxyl O of C₂H₄NO₂": 1, "H₂O": 4}, "free_energy_kJ_per_mol": 0}, {"form": "[Cu(C₂H₄NO₂)(H₂O)₃]⁺", "spin": "doublet", "shape": "square pyramidal", "donors": {"amine N of C₂H₄NO₂": 1, "carboxyl O of C₂H₄NO₂": 1, "H₂O": 3}, "free_energy_kJ_per_mol": 17}]}, "its_clusters_with_outer_waters": [{"hydrogen_bonds_given_to_the_outer_waters": 8, "hydrogen_bonds_taken_from_them": 6, "ωB97M-V_charge_on_them_e": 0.22, "B3LYP-D4_bonds_to_the_centre_Å": {"carboxyl O of C₂H₄NO₂": [1.97], "amine N of C₂H₄NO₂": [2.016], "H₂O": [2.029, 2.044, 2.426, 2.546]}, "ωB97M-V_chemical_potential_less_that_with_no_outer_waters_kJ_per_mol": -20.7}]}, {"species": "C₂H₄NO₂⁻", "spin": "singlet", "most_positive_proton": {"on": "N", "ωB97M-V_charge_e": 0.298, "B3LYP-D4_bond_length_Å": 1.021}, "ωB97M-V_most_negative_donor's_charge_e": -0.8, "ωB97M-V_levels_eV": {"highest filled": -9.152, "lowest empty": 1.204}, "ωB97M-V_dipole_D": 8.14, "ωB97M-V_SMD_solvation_energy_kJ_per_mol": -314.9, "B3LYP-D4_zero_point_energy_kJ_per_mol": 174.2, "symmetry_number": 1, "searched": {"relaxations by the learned potential": 132, "constitutions ranked by DFT": 1, "forms that DFT began to relax": 1}, "its_clusters_with_outer_waters": [{"hydrogen_bonds_given_to_the_outer_waters": 0, "hydrogen_bonds_taken_from_them": 6, "ωB97M-V_charge_on_them_e": -0.44, "ωB97M-V_chemical_potential_less_that_with_no_outer_waters_kJ_per_mol": -21.5}, {"hydrogen_bonds_given_to_the_outer_waters": 0, "hydrogen_bonds_taken_from_them": 6, "ωB97M-V_charge_on_them_e": -0.46, "ωB97M-V_chemical_potential_less_that_with_no_outer_waters_kJ_per_mol": -17.7}, {"hydrogen_bonds_given_to_the_outer_waters": 0, "hydrogen_bonds_taken_from_them": 5, "ωB97M-V_charge_on_them_e": -0.42, "ωB97M-V_chemical_potential_less_that_with_no_outer_waters_kJ_per_mol": -10.9}]}, {"species": "[Cu(C₂H₄NO₂)₂(H₂O)]", "spin": "doublet", "spins_tried": ["doublet"], "ωB97M-V_⟨S²⟩": 0.752, "coordination_number": 5, "shape": "square pyramidal", "opposite_each_other": ["amine N of C₂H₄NO₂ and amine N of C₂H₄NO₂", "carboxyl O of C₂H₄NO₂ and carboxyl O of C₂H₄NO₂"], "bonds_to_the_centre": [{"donor": "carboxyl O of C₂H₄NO₂", "B3LYP-D4_lengths_Å": [1.982, 1.985], "ωB97M-V_bond_orders": [0.21, 0.21]}, {"donor": "amine N of C₂H₄NO₂", "B3LYP-D4_lengths_Å": [2.018, 2.018], "ωB97M-V_bond_orders": [0.23, 0.23]}, {"donor": "H₂O", "B3LYP-D4_lengths_Å": [2.384], "ωB97M-V_bond_orders": [0.05]}], "ωB97M-V_charges_e": {"Cu": 1.36, "C₂H₄NO₂, on average": -0.7, "H₂O": 0.03}, "ωB97M-V_spin_on_the_centre": 0.7, "most_positive_proton": {"on": "O", "ωB97M-V_charge_e": 0.421, "B3LYP-D4_bond_length_Å": 0.97}, "ωB97M-V_levels_eV": {"highest filled": -9.467, "lowest empty": -0.068}, "ωB97M-V_dipole_D": 3.66, "ωB97M-V_SMD_solvation_energy_kJ_per_mol": -179.6, "B3LYP-D4_zero_point_energy_kJ_per_mol": 431.0, "symmetry_number": 1.0, "searched": {"relaxations by the learned potential": 792, "constitutions ranked by DFT": 78, "forms that DFT began to relax": 11}, "other_forms": [{"form": "[Cu(C₂H₄NO₂)₂]", "spin": "doublet", "shape": "square planar", "donors": {"amine N of C₂H₄NO₂": 2, "carboxyl O of C₂H₄NO₂": 2}, "free_energy_above_it_with_no_outer_waters_kJ_per_mol": {"ωB97M-V": 1.9, "PBE0-D3(BJ)": -1.5, "r²SCAN-D4": 1.4, "LC-ωPBE-D3(BJ)": -2.4}}], "B3LYP-D4_harmonic_wavenumbers_cm⁻¹": "33 53 62 71 95 96 102 117 123 169 178 215 267 279 320 350 360 446 460 510 522 580 586 591 613 725 737 911 913 938 941 1063 1068 1077 1081 1157 1159 1312 1314 1346 1348 1384 1389 1426 1432 1572 1582 1583 1634 1642 3077 3077 3136 3136 3488 3490 3557 3558 3766 3844", "B3LYP-D4_atoms_Å": "Cu 0.000 0.000 0.000; N 0.615 -1.425 1.290; C 0.489 -2.749 0.653; C 0.366 -2.631 -0.867; O 0.483 -3.647 -1.569; O 0.109 -1.460 -1.335; H 1.592 -1.219 1.513; H 0.100 -1.386 2.172; H 1.333 -3.408 0.902; H -0.431 -3.237 1.008; N -0.881 1.338 -1.227; C -0.844 2.660 -0.579; C -0.704 2.531 0.938; O -0.345 1.379 1.385; O -0.904 3.521 1.657; H -0.430 1.359 -2.144; H -1.846 1.035 -1.382; H 0.040 3.211 -0.934; H -1.731 3.265 -0.818; O 2.165 0.867 -0.494; H 2.628 1.128 0.318; H 2.734 0.189 -0.890", "forms_compared_with_outer_waters": {"about": "Each is from its own search, and as DFT left it. Their free energies are by ωB97M-V and B3LYP-D4's vibrations, since the learned potential's were in doubt here.", "forms": [{"form": "[Cu(C₂H₄NO₂)₂(H₂O)₂]", "spin": "doublet", "shape": "octahedral", "donors": {"amine N of C₂H₄NO₂": 2, "carboxyl O of C₂H₄NO₂": 2, "H₂O": 2}, "free_energy_kJ_per_mol": 0}, {"form": "[Cu(C₂H₄NO₂)₂(H₂O)]", "spin": "doublet", "shape": "square pyramidal", "free_energy_kJ_per_mol": 10}]}, "its_clusters_with_outer_waters": [{"its_form_in_this_cluster": {"form": "[Cu(C₂H₄NO₂)₂(H₂O)₂]", "spin": "doublet", "shape": "octahedral", "donors": {"amine N of C₂H₄NO₂": 2, "carboxyl O of C₂H₄NO₂": 2, "H₂O": 2}}, "hydrogen_bonds_given_to_the_outer_waters": 8, "hydrogen_bonds_taken_from_them": 6, "ωB97M-V_charge_on_them_e": -0.03, "B3LYP-D4_bonds_to_the_centre_Å": {"carboxyl O of C₂H₄NO₂": [2.008, 2.013], "amine N of C₂H₄NO₂": [2.02, 2.023], "H₂O": [2.481, 2.515]}, "ωB97M-V_chemical_potential_less_that_with_no_outer_waters_kJ_per_mol": -25.6}], "the_first_cluster's_B3LYP-D4_atoms_Å": "Cu 0.000 0.000 0.000; N 0.770 -1.245 1.392; C 0.598 -2.637 0.953; C 0.426 -2.720 -0.558; O 0.611 -3.801 -1.150; O 0.062 -1.644 -1.152; H 1.765 -1.021 1.484; H 0.352 -1.091 2.318; H 1.433 -3.281 1.265; H -0.323 -3.050 1.395; N -0.839 1.234 -1.366; C -0.629 2.634 -0.972; C -0.319 2.748 0.511; O -0.008 1.671 1.122; O -0.340 3.871 1.065; H -0.496 1.069 -2.320; H -1.838 1.014 -1.376; H 0.246 3.039 -1.502; H -1.489 3.274 -1.217; O 2.285 0.578 -0.774; H 2.489 1.539 -0.850; H 2.393 0.185 -1.667; O -2.249 -0.687 0.891; H -2.829 -0.497 0.124; H -2.435 -0.013 1.576; O 2.340 4.057 1.960; H 2.414 3.304 2.571; H 1.378 4.113 1.778; O -3.524 -0.302 -1.580; H -2.948 -0.755 -2.248; H -4.430 -0.586 -1.775; O 0.061 0.592 -4.136; H 0.954 0.213 -3.947; H 0.160 1.127 -4.936; O 3.612 0.191 1.668; H 3.239 0.309 0.767; H 2.978 0.653 2.261; O 2.386 -0.609 -3.313; H 3.197 -0.496 -3.831; H 2.129 -1.562 -3.423; O 1.642 1.447 3.265; H 1.023 1.610 2.515; H 1.163 0.770 3.785; O 2.932 3.261 -0.644; H 2.785 3.528 0.296; H 3.882 3.382 -0.790; O -1.675 -1.453 -3.261; H -1.212 -0.734 -3.740; H -1.041 -1.662 -2.536; O 1.536 -3.181 -3.661; H 1.133 -3.453 -2.799; H 0.786 -3.107 -4.271; O -1.234 3.399 3.640; H -0.463 3.160 4.178; H -0.853 3.632 2.760; O -0.268 -0.483 4.091; H -1.103 -0.015 3.849; H -0.478 -1.012 4.874; O -2.431 0.973 3.181; H -3.251 0.942 3.696; H -2.058 1.880 3.330"}], "run_times": ["a search by a learned potential (OrbMol-v2, with a cheap continuum), with single points by B3LYP-D4 in C-PCM water in PySCF, 3 runs (3 to 25 atoms): 18 to 753 s each on 8 vCPUs (AMD EPYC).", "relaxation of the likeliest forms by B3LYP-D4 in C-PCM water, in PySCF, 3 runs (25 atoms): 537 to 998 s each on 16 vCPUs (AMD EPYC).", "a search by a learned potential (OrbMol-v2, with a cheap continuum), with single points and forces by B3LYP-D4 in C-PCM water in PySCF, 2 runs (25 atoms): 959 to 1,297 s each on 8 vCPUs (AMD EPYC).", "relaxation of the likeliest forms by B3LYP-D4 in C-PCM water, in PySCF, 2 runs (16 to 19 atoms): 142 to 185 s each on 8 vCPUs (AMD EPYC, Intel Xeon).", "relaxation of the likeliest forms by B3LYP-D4 in C-PCM water, in PySCF, 2 runs (3 to 9 atoms): 17 to 30 s each on 4 vCPUs (AMD EPYC).", "vibrations by B3LYP-D4 in C-PCM water, in PySCF, 2 runs (3 to 9 atoms): 5 to 64 s each on 4 vCPUs (AMD EPYC, Intel Xeon).", "def2-TZVPD single points in PySCF, in four functionals in SMD water, and in ωB97M-V also in C-PCM and a vacuum, 12 runs (3 to 25 atoms): 11 to 1,893 s each on 4 vCPUs (AMD EPYC, Intel Xeon).", "vibrations by B3LYP-D4 in C-PCM water, in PySCF, 5 runs (16 to 22 atoms): 273 to 980 s each on 16 vCPUs (AMD EPYC).", "a search of outer waters by a learned potential (OrbMol-v2, with a cheap continuum), 7 runs (45 to 61 atoms): 721 to 1,080 s each on 32 vCPUs (AMD EPYC, Intel Xeon).", "relaxation with outer waters by B3LYP-D4 in C-PCM water, in PySCF, 3 runs (58 to 61 atoms): 1,551 to 3,695 s each on 32 vCPUs (AMD EPYC).", "def2-TZVPD single points in PySCF, in three functionals in SMD water, 4 runs (55 to 61 atoms): 1,089 to 1,939 s each on 32 vCPUs (AMD EPYC, Intel Xeon).", "relaxation with outer waters by B3LYP-D4 in C-PCM water, in PySCF, 4 runs (45 to 55 atoms): 525 to 1,140 s each on 16 vCPUs (AMD EPYC).", "vibrations with outer waters by B3LYP-D4 in C-PCM water, in PySCF, 16 runs (45 to 61 atoms): 1,414 to 2,796 s each on 32 vCPUs (AMD EPYC, Intel Xeon).", "def2-TZVPD single points in PySCF, in three functionals in SMD water, 3 runs (45 atoms): 602 to 894 s each on 16 vCPUs (AMD EPYC).", "a search by a learned potential (OrbMol-v2, with a cheap continuum), with single points by B3LYP-D4 in C-PCM water in PySCF (28 atoms): 553 s on 16 vCPUs (AMD EPYC).", "a search by a learned potential (OrbMol-v2, with a cheap continuum), with single points and forces by B3LYP-D4 in C-PCM water in PySCF, 2 runs (28 to 31 atoms): 1,001 to 1,223 s each on 16 vCPUs (AMD EPYC).", "a search for forms with more bound waters by a learned potential (OrbMol-v2, with a cheap continuum), with single points by B3LYP-D4 in C-PCM water in PySCF (25 atoms): 119 s on 8 vCPUs (AMD EPYC)."]}